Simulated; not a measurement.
{"formula": "Zr4FePd", "space_group": "P4/mcc", "property": "Bader charges", "method": {"name": "r²SCAN, with Bader's analysis of the density", "program": "our DFT code", "known_error": "In our tests on over 100 crystals, our DFT code's and VASP's mean charges of an element differed by 0.01 e in the median, and by about 0.3 e at most, in perchlorates, where our DFT code's match a calculation with all the electrons."}, "notes": ["A Bader charge is not an oxidation state: in a salt it's usually smaller, and in an alloy it also counts how the atoms share the space.", "Our own script averages the atoms' charges, and gives any maximum of the density on a bond between two like atoms of a non-metal or metalloid to those atoms.", "Electrons between the atoms, as in an electride, count as an atom's unless the density has a maximum there.", "The remaining notes are on the crystal's structure and ground state.", "r²SCAN puts the magnetic metals Cr, Fe and Co too low in energy beside many of their compounds, so one that has been made can seem unstable, most of all where that element is among its competing phases.", "r²SCAN can give a metal moments that are too large, or that the real one lacks, and can choose the wrong order."], "caution": "The crystal's structure or ground state is in some doubt; see the notes after the results.", "structure": {"cell": {"a": 6.594, "c": 5.398}, "sites": [["Zr", "8m", 0.1544, 0.3285, 0], ["Fe", "2a", 0, 0, 0.25], ["Pd", "2c", 0.5, 0.5, 0.25]], "relaxed_in": "r²SCAN", "starting_structure": "a calculated one from the Alexandria database"}, "values": {"mean_charges_e": {"Zr": 0.8, "Fe": -1.66, "Pd": -1.53}, "mean_basin_volumes_Å3": {"Zr": 18.8, "Fe": 19.9, "Pd": 22.4}}, "ground_state": {"method": "r²SCAN", "program": "our DFT code", "energy_above_hull_meV_per_atom": 59, "magnetic_order": "antiferromagnetic"}, "notes_on_the_results": {"notes": ["The remaining notes are on the crystal's structure and ground state.", "In its magnetic order, a distortion strains the crystal by up to 1.5% and shifts atoms by up to 0.01 Å, which is averaged out in the structure that is given."]}, "run_times": {"this_property": ["Our DFT code, r²SCAN single point with Bader charges (24 atoms, 210 k-points, spin-polarised): 3.6 min on 16 vCPUs (AMD EPYC)."]}}